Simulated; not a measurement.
{"formula": "Mg2AgAu4Zn", "space_group": "P4/mmm", "property": "Mössbauer parameters", "of": {"nucleus": "197Au"}, "method": {"name": "r²SCAN", "program": "dft", "known_error": "Those of linear gold(I) were 11 to 38% too small, and those of square-planar gold(III) up to 1.9 mm/s off, most of all where the measured one is near zero."}, "notes": ["Spin–orbit coupling is left out, which can move the gradients at and beside Au. In our tests it moved some heavy elements' by next to nothing, and Bi's in Bi₂Se₃ by over half.", "The line was fitted to shifts from −1.47 to +2.45 mm/s, so one outside that range may be further off."], "structure": {"cell": {"a": 4.415, "c": 6.95}, "sites": [["Mg", "1a", 0, 0, 0], ["Mg", "1d", 0.5, 0.5, 0.5], ["Ag", "1b", 0, 0, 0.5], ["Au", "4i", 0, 0.5, 0.2355], ["Zn", "1c", 0.5, 0.5, 0]], "relaxed_in": "r²SCAN", "starting_structure": "a calculated one from the Open Quantum Materials Database"}, "values": {"sites": {"Au": {"isomer_shift_mm_per_s": null, "quadrupole_splitting_mm_per_s": 0.43, "Vzz_1e21_V_per_m2": 3.8, "asymmetry": 0.63, "Vzz_axis": "along c"}}}, "ground_state": {"method": "r²SCAN", "program": "dft", "energy_above_hull_meV_per_atom": 4, "magnetic_order": "none"}, "notes_on_the_results": {"notes": ["The parameters are for atoms at rest. Velocities are for the γ ray of 77.3 keV. The splitting has the sign of eQVzz, for the ground level's tabulated quadrupole moment Q of +547 mb (Stone, IAEA, INDC(NDS)-0833, 2021).", "At Au the isomer shift comes out as +2.86 mm/s.", "At Au, a coarser mesh of k-points changes the quadrupole splitting by 0.09 mm/s.", "By Löwdin's projections in the DFT code, Au's d orbitals hold 9.82 electrons, and dxy + dx²−y² − (dxz + dyz)/2 − dz² is 0.00, with z along the axis of Vzz. These counts move charge from anions to cations, so they compare only between sites with like neighbours, and to about 0.03 electron. A positive imbalance makes Vzz more positive, but uneven p orbitals, which aren't counted, often outweigh it.", "The isomer shift is against a source in Pt, from the density at the nucleus by a straight line that is fitted to the measured shifts of 12 sites. It misses those by nearly a fifth of their range, so the shift isn't given as a value."]}, "run_times": {"this_property": ["r²SCAN single point with electric field gradients (8 atoms, 2,904 k-points): 4.7 min on 4 vCPUs (Intel Xeon).", "r²SCAN single point with electric field gradients on a coarser k-mesh as a check (8 atoms, 1,400 k-points): 35 s on 4 vCPUs (Intel Xeon).", "r²SCAN single point (8 atoms, 640 k-points): 23 s on 4 vCPUs (AMD EPYC).", "Together these used 23 vCPU-minutes."]}}